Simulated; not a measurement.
{"formula": "CoNi2As4", "space_group": "C2/m", "property": "electric field gradients and quadrupole couplings", "method": {"name": "r²SCAN", "program": "our DFT code", "known_error": "In our tests on 74 crystals, 83 quadrupole couplings of various elements lay typically 10% from the measured ones, and within 25% four times in five, though small ones can be far off."}, "notes": ["The gradients are for atoms at rest. Vzz is the tensor's principal value of largest size. A coupling is the size of eQVzz/h, for the isotope's tabulated quadrupole moment Q (Stone, IAEA, INDC(NDS)-0833, 2021). A site's number counts its element's sites in the structure's order.", "The gradient at Ni is less sure than the known error says. In our repeats of gradients over 0.3 × 10²¹ V/m² that passed our other checks, our DFT code's and VASP's sizes differed by over a quarter at 17 of 48 sites of Ni and 12 of 44 of Ir, against 4% of all others.", "The remaining notes are on the crystal's structure and ground state.", "r²SCAN puts the magnetic metals Cr, Fe and Co too low in energy beside many of their compounds, so one that has been made can seem unstable, most of all where that element is among its competing phases."], "caution": "Some of these results are doubtful; see the notes after them.", "structure": {"cell": {"a": 11.139, "b": 3.566, "c": 6.004, "beta": 119.51}, "sites": [["Co", "2a", 0, 0, 0], ["Ni", "4i", 0.264, 0, 0.2841], ["As", "4i", 0.1078, 0, 0.4558], ["As", "4i", 0.3688, 0, 0.0236]], "relaxed_in": "r²SCAN", "starting_structure": "a calculated one from the Alexandria database"}, "values": {"sites": {"Co": {"Vzz_1e21_V_per_m2": -2.64, "asymmetry": 0.33, "isotope": "59Co", "quadrupole_coupling_size_MHz": 26.8, "highest_NQR_line_MHz": 5.69}, "Ni": {"Vzz_1e21_V_per_m2": 1.42, "asymmetry": 0.15, "isotope": "61Ni", "quadrupole_coupling_size_MHz": 5.55, "highest_NQR_line_MHz": 2.79}, "As1": {"Vzz_1e21_V_per_m2": 6.62, "asymmetry": 0.06, "Vzz_axis": "along a", "isotope": "75As", "quadrupole_coupling_size_MHz": 49.8, "highest_NQR_line_MHz": 24.9}, "As2": {"Vzz_1e21_V_per_m2": 12.1, "asymmetry": 0.15, "Vzz_axis": "at 71° to its shortest bond (to Co)", "isotope": "75As", "quadrupole_coupling_size_MHz": 90.9, "highest_NQR_line_MHz": 45.6}}}, "ground_state": {"method": "r²SCAN", "program": "our DFT code", "energy_above_hull_meV_per_atom": 69, "magnetic_order": "none"}, "notes_on_the_results": {"notes": ["By Löwdin's projections, As1's p orbital along the axis of Vzz holds 1.12 electrons, and the two across it 1.21 each on average; As2's p orbital along the axis of Vzz holds 1.08 electrons, and the two across it 1.22 each on average. These counts move charge from anions to cations, so they compare only between sites with like neighbours, and to about 0.03 electron. In our tests an imbalance of under 0.2 electron followed the gradient poorly.", "At Co and Ni, a coarser mesh of k-points may change the gradient by up to a quarter, or by 0.04 × 10²¹ V/m² where it is small."]}, "run_times": {"this_property": ["Our DFT code, r²SCAN single point with electric field gradients, 2 runs (7 atoms): 20 s (1,980 k-points) and 41 s (4,320 k-points) on 16 vCPUs (AMD EPYC).", "Our DFT code, r²SCAN single point (7 atoms, 960 k-points): 16 s on 16 vCPUs (AMD EPYC).", "Together these used 21 vCPU-minutes."]}}